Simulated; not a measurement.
{"formula": "LaScO3", "space_group": "Pnma", "property": "relaxed structure and ground state", "method": {"name": "PBE", "program": "dft", "in_general": "The crystal is relaxed with density functional theory in a plane-wave PAW code, using PBE, a GGA functional, with spin. DFT starts from a learned potential's guess (PET-MAD or PET-OMat) where that lies near the starting structure, and from the starting structure too where the guess goes far. A few collinear magnetic orders are tried wherever a moment survives, and the relaxation keeps the starting symmetry unless such an order lowers it. All this is at 0 K, for perfectly ordered crystals, without zero-point energy, spin–orbit coupling, a Hubbard U or long-range dispersion forces."}, "values": {"volume_Å3_per_atom": 13.54, "density_g_per_cm3": 5.69, "formation_energy_eV_per_atom": -3.512, "band_gap_eV": 3.92, "least_direct_gap_eV": 3.92, "magnetic_order": "none"}, "structure": {"cell": {"a": 5.835, "b": 8.145, "c": 5.698}, "sites": [["La", "4c", 0.0456, 0.25, 0.4882], ["Sc", "4a", 0, 0, 0], ["O", "4c", 0.4652, 0.25, 0.6012], ["O", "8d", 0.2031, 0.5539, 0.7034]], "relaxed_in": "PBE", "starting_structure": "a measured one from the Crystallography Open Database", "before_relaxation": {"space_group": "Pnma", "cell": {"a": 5.791, "b": 8.095, "c": 5.68}, "sites": [["La", "4c", 0.0428, 0.25, 0.49], ["Sc", "4a", 0, 0, 0], ["O", "4c", 0.4723, 0.25, 0.5968], ["O", "8d", 0.2042, 0.5521, 0.7073]]}}, "measured": ["Measured at an unlisted temperature: a = 5.791 Å, b = 8.095 Å and c = 5.680 Å (Liferovich and Mitchell, Journal of Solid State Chemistry 177, 2188, 2004; COD 1532823). The relaxed volume is 1.7% larger. In the measured cell, the relaxed fractional coordinates put every atom within 0.05 Å of its measured place."], "notes_on_the_results": {"notes": ["Relaxed LaScO₃: space group Pnma, 20 atoms in the primitive cell, 13.54 Å³ per atom, 5.69 g/cm³", "Neighbours: La has 8 O at 2.39 to 2.91 Å [2 more O at 3.39 to 3.45 Å]. Sc has 6 O (2 at 2.11 and 4 at 2.13 Å) [ScO₆ octahedron]. O1 has 2 Sc at 2.13 Å (147° apart) and 2 La at 2.39 and 2.53 Å. O2 has 2 Sc at 2.11 and 2.13 Å (148° apart) and 3 La (1 at 2.42, 1 at 2.71 and 1 at 2.91 Å). The shortest La–Sc distance is 3.34 Å and La–La 3.99 Å.", "Formation energy: −3.512 eV per atom, from double hcp La (space group P6_3/mmc), hcp Sc (space group P6_3/mmc) and O₂ molecules.", "Magnetism: no moments survive from a start with parallel spins.", "Band gap (PBE): 3.92 eV, direct, at Γ."]}, "run_times": {"this_calculation": ["PBE single point, 2 runs (20 atoms): 9 s (36 k-points, spin-polarised) and 10 s (150 k-points) on 4 vCPUs (AMD EPYC).", "PBE relaxation (20 atoms, 36 k-points, 5 steps): 9 s on 4 vCPUs (AMD EPYC).", "PBE single point with band energies (20 atoms, 36 k-points, bands at 72 k-points): 13 s on 16 vCPUs (AMD EPYC).", "PBE single point with band energies, 2 runs (20 atoms, 36 k-points): 10 s (bands at 19 k-points) and 11 s (bands at 15 k-points) on 4 vCPUs (AMD EPYC).", "Together these used 6.7 vCPU-minutes."]}}